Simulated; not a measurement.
{"formula": "BaScO2F", "space_group": "P4/mmm", "property": "Bader charges", "method": {"name": "r²SCAN, with Bader's analysis of the density", "program": "our DFT code", "known_error": "In our tests on over 100 crystals, our DFT code's and VASP's mean charges of an element differed by 0.01 e in the median, and by about 0.3 e at most, in perchlorates, where our DFT code's match a calculation with all the electrons."}, "notes": ["A Bader charge is not an oxidation state: in a salt it's usually smaller, and in an alloy it also counts how the atoms share the space.", "Our own script averages the atoms' charges, and gives any maximum of the density on a bond between two like atoms of a non-metal or metalloid to those atoms.", "The remaining notes are on the crystal's structure and ground state.", "The gap in r²SCAN is typically 20 to 30% too narrow, by our tests."], "structure": {"cell": {"a": 4.164, "c": 4.161}, "sites": [["Ba", "1a", 0, 0, 0], ["Sc", "1d", 0.5, 0.5, 0.5], ["O", "2e", 0, 0.5, 0.5], ["F", "1c", 0.5, 0.5, 0]], "relaxed_in": "r²SCAN", "starting_structure": "a calculated one from the Alexandria database"}, "values": {"mean_charges_e": {"Ba": 1.59, "Sc": 2.09, "O": -1.42, "F": -0.84}, "mean_basin_volumes_Å3": {"Ba": 22.7, "Sc": 8.2, "O": 14.6, "F": 12.0}}, "ground_state": {"method": "r²SCAN", "program": "our DFT code", "energy_above_hull_meV_per_atom": 75, "magnetic_order": "none"}, "run_times": {"this_property": ["Our DFT code, r²SCAN single point with Bader charges (5 atoms, 500 k-points): 6 s on 4 vCPUs (AMD EPYC)."]}}